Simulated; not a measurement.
{"formula": "K3B6O10Cl", "space_group": "R3m", "property": "refractive index and optical absorption", "method": {"name": "r²SCAN by independent particles, moved to HSE06's gap, without excitons, local fields, phonons or spin–orbit coupling", "program": "dft", "known_error": "In our tests on 54 crystals with direct gaps over 1.2 eV, it missed the refractive index measured below the gap by 3% on average, while Abbe numbers were about a quarter too high, and absorption near the edge was often only half the measured."}, "notes": ["The onsets share the error of HSE06's gap. In our tests on 19 crystals other than halides to which it gave over 6 eV, HSE06 missed the measured gap, mostly an edge of absorption, by 0.65 eV on average, and was usually too narrow.", "The remaining notes are on the crystal's structure and ground state.", "The gap in r²SCAN is typically 20 to 30% too narrow, by our tests."], "structure": {"cell": {"a": 10.073, "c": 8.86}, "sites": [["K", "9b", 0.1538, 0.8462, 0], ["B", "9b", 0.1506, 0.8494, 0.5538], ["B", "9b", 0.246, 0.754, 0.3354], ["O", "3a", 0, 0, 0.6601], ["O", "9b", 0.2228, 0.7772, 0.4925], ["O", "18c", 0.0994, 0.4319, 0.257], ["Cl", "3a", 0, 0, 0.2098]], "relaxed_in": "r²SCAN", "starting_structure": "a measured one from the Crystallography Open Database"}, "values": {"refractive_index_at_long_wavelengths": 1.56, "electronic_permittivity": 2.44, "refractive_index_at_589_nm": 1.57, "refractive_index_at_589_nm_by_polarisation": {"across c": 1.59, "along c": 1.55}, "birefringence_at_long_wavelengths": 0.039, "birefringence_at_589_nm": 0.041, "abbe_number": 72, "onset_of_direct_absorption_at_1_per_μm_eV": 7.02, "onset_above_band_gap_eV": 0.09, "onset_of_direct_absorption_at_10_per_μm_eV": 7.99, "direct_absorption_at_589_nm_per_μm": 0, "efficiency_of_an_ideal_solar_cell_0.5_μm_thick_by_direct_absorption_percent": 0.0}, "measured": ["Measured: size of the birefringence 0.0464 (single crystal, at 1064 nm, minimum deviation)."], "ground_state": {"method": "r²SCAN", "program": "dft", "energy_above_hull_meV_per_atom": 0, "magnetic_order": "none"}, "notes_on_the_results": {"notes": ["Every transition is moved up by 0.82 eV, which makes the least direct gap 6.93 eV, as in HSE06. That is also its band gap.", "The transition across r²SCAN's least direct gap, at Γ, is weak: its Kane energy 2|p|²/m is 0.87 eV, as a mean over polarisations (0.00 across c and 2.6 along c). The first transition at that point whose mean Kane energy is 1 eV or more lies 0.09 eV higher.", "Some polarisation reaches 1 per μm at 6.95 eV, and at 7.04 eV all of them do, a spread of 0.09 eV. By axis, it is first reached at 7.04 eV across c and 6.95 eV along c.", "Up to 14 eV, the mean ε₂, smoothed, has peaks of 1.7 at 8.7 eV, 2.5 at 10.6 eV and 2.5 at 12.4 eV."]}, "run_times": {"this_property": ["HSE06 single point with band energies (20 atoms, 3×3×3 k-mesh, bands at 3 k-points): 17 s on 16 vCPUs (AMD EPYC).", "r²SCAN single point with independent-particle optics, 2 runs (20 atoms, 80 k-points): 11 s (1 k-point for the optics, 40 empty bands) and 88 s (62 empty bands) on 4 vCPUs (AMD EPYC).", "Together these used 11 vCPU-minutes."]}}